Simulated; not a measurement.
{"formula": "MnPS3", "space_group": "C2/m", "property": "a magnetic insulator's quasiparticle gap, and each spin's band edges", "method": {"name": "spin-polarised G₀W₀, starting from the crystal as relaxed in r²SCAN+rVV10", "program": "VASP 6.6.1; our DFT code", "settings": {"start": "r²SCAN+U"}, "as_run": ["The shifts are those of like states in self-consistent r²SCAN+U, at the edges' k-points and others near them in energy. That run has a U of 4 eV, starts from the collinear filling of the d orbitals, and tries no other."], "by_quantity": ["band gap, least direct gap: G₀W₀ from r²SCAN+U", "band gap: G₀W₀ from r²SCAN+U with spin–orbit coupling"], "spin_orbit_shift_from": {"band gap": "r²SCAN+U"}, "in_general": "One step of many-body perturbation theory corrects each spin's band edges, in the ground state's magnetic order. Multiplets and phonons are left out, as is spin–orbit coupling unless named. Against 15 magnets' measured, mostly optical gaps, G₀W₀ from r²SCAN missed by 0.35 eV on average. From HSE06 it was near for Mn²⁺, and otherwise 0.8–1.8 eV too wide. In one more, nearly gapless in r²SCAN, both were far too narrow. VASP calculates every self-energy. Our own scripts extrapolate its results in mesh and basis, carry the basis's effect from state to state by a fit, interpolate between k-points, and add spin–orbit shifts from r²SCAN+U, or else PBEsol+U.", "caveats": ["In tests on several magnets, a second GW code with other pseudopotentials gave gaps up to 0.6 eV wider or narrower, which the stated numerical error doesn't cover."]}, "structure": {"cell": {"a": 6.03, "b": 10.45, "c": 6.781, "beta": 107.02}, "sites": [["Mn", "4g", 0, 0.1673, 0], ["P", "4i", 0.4438, 0, 0.8305], ["S", "4i", 0.2558, 0, 0.248], ["S", "8j", 0.2449, 0.3373, 0.2497]], "relaxed_in": "r²SCAN+rVV10", "starting_structure": "a calculated one from the Materials Project"}, "values": {"band_gap_by_G₀W₀_from_r²SCAN+U_in_eV": 3.58, "least_direct_gap_within_one_spin_by_G₀W₀_from_r²SCAN+U_in_eV": 3.68, "splitting_of_the_conduction_edge_between_the_spins_by_G₀W₀_from_r²SCAN+U_in_eV": 0, "splitting_of_the_valence_edge_between_the_spins_by_G₀W₀_from_r²SCAN+U_in_eV": 0, "edges_in_opposite_spins_by_G₀W₀_from_r²SCAN+U": false, "band_gap_of_the_r²SCAN+U_run_from_which_G₀W₀_starts_in_eV": 2.53, "margin_from_the_conduction_edge_up_to_the_lowest_empty_d_level_by_G₀W₀_from_r²SCAN+U_in_eV": 1.32, "band_gap_by_G₀W₀_from_r²SCAN+U_with_spin–orbit_coupling_in_eV": 3.57, "splitting_of_the_conduction_edge_between_the_spins_by_G₀W₀_from_r²SCAN+U_with_spin–orbit_coupling_in_eV": 0, "margin_from_the_conduction_edge_up_to_the_lowest_empty_d_level_by_G₀W₀_from_r²SCAN+U_with_spin–orbit_coupling_in_eV": 1.32}, "notes_on_the_results": {"notes": ["G₀W₀ from r²SCAN+U, by VASP, on its structure and magnetic order from r²SCAN+rVV10, with the screening's full dependence on frequency and without spin–orbit coupling or phonons. The start has a U of 3.5 eV on Mn, on which the result depends. G₀W₀'s self-energy takes that term's place.", "Band gap by G₀W₀: 3.58 eV, indirect, from the zone-boundary point k = (0, 1, 0) to a point near k = (0.65, 0, −0.34). The least direct gap is 3.68 eV, at a point near k = (0.65, 0, −0.34). Here k is in the reciprocal axes of the conventional cell.", "By their charge within the atoms' spheres, the states at the top are 46% S p and 18% Mn d, and those at the bottom 19% Mn d and 11% S p. At the k-points that were calculated, the lowest empty level with 35% or more of its charge in d orbitals lies 1.32 eV above the bottom. It has 39% in them, with most on Mn. In r²SCAN+U that margin is 1.30 eV. The bands are mixed, so counting d levels from another share moves G₀W₀'s margin, to 1.72 eV from 50%. In these runs r²SCAN+U's own gap is 2.53 eV. The electrons' permittivity ε∞, in the RPA on r²SCAN+U's orbitals, is 5.2 on the finest mesh. The quasiparticles' weights Z are 0.77 at the top and 0.77 at the bottom.", "Convergence: meshes of 3 and 8 k-points, with the screening and the empty bands cut off at 100 eV, put the two edge states 3.54 eV apart. Extrapolating the mesh changes that by +0.02 eV, and extrapolating the basis by +0.02 eV. These steps are numerical, and only their sum is G₀W₀'s gap. The basis's effect was found on a coarse mesh, with cutoffs of up to 390 eV, and carried to these states by a fit on their orbitals. The gap's numerical error is about ±0.07 eV, mostly from the basis.", "With spin–orbit coupling and the spins along c, the gap is 3.57 eV and the lowest empty d level lies 1.32 eV above the bottom. The shifts are those of like states in self-consistent r²SCAN+U, at the edges' k-points and others near them in energy. That run has a U of 4 eV, starts from the collinear filling of the d orbitals, and tries no other."], "on_the_method": {"caveats": ["The gap's numerical error is about ±0.07 eV, mostly from the basis."], "uncertainty_of_the_calculation": {"band gap": "0.07 eV"}}}, "run_times": {"this_calculation": ["Our DFT code, r²SCAN+rVV10 single point with band energies (10 atoms, 180 k-points, bands at 1 k-point, spin-polarised): 13 s on 16 vCPUs (AMD EPYC)."]}}